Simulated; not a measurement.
{"formula": "Co2ZnAl3", "space_group": "P4/mmm", "property": "plasma frequency and Fermi velocity", "method": {"name": "r²SCAN", "program": "The DFT code and BoltzTraP2 26.3.1", "known_error": "In our tests on 28 metals, its plasma frequencies missed the measured ones by 13% in the median and were mostly too high, most of all in the magnets Fe and FeSn, at 1.7 and 2.6 times the measured."}, "notes": ["BoltzTraP2 interpolated the bands from 867 irreducible k-points. The sums over the Fermi surface are at 300 K, without spin–orbit coupling. The plasma frequency is Drude's, unscreened. All electrons are taken to have one mean free path λ, which isn't calculated. Correlations that make electrons heavier are left out.", "These are the figures of the magnetic order that is given, and can change much with that order.", "The remaining notes are on the crystal's structure and ground state.", "r²SCAN puts the magnetic metals Cr, Fe and Co too low in energy beside many of their compounds, so one that has been made can seem unstable, most of all where that element is among its competing phases.", "r²SCAN can give a metal moments that are too large, or that the real one lacks, and can choose the wrong order."], "values": {"plasma_frequency_eV": 3.87, "rms_fermi_velocity_1e5_m_per_s": 5.79, "resistivity_times_mean_free_path_1e-16_ohm_m2": 20.3, "lowest_plasma_frequency_eV": 2.08, "highest_plasma_frequency_eV": 4.5, "resistivity_times_mean_free_path_along_best_axis_1e-16_ohm_m2": 15.5, "resistivity_times_mean_free_path_along_worst_axis_1e-16_ohm_m2": 54.1}, "structure": {"cell": {"a": 2.915, "c": 8.833}, "sites": [["Co", "2g", 0, 0, 0.3369], ["Zn", "1a", 0, 0, 0], ["Al", "1d", 0.5, 0.5, 0.5], ["Al", "2h", 0.5, 0.5, 0.1936]], "relaxed_in": "r²SCAN", "starting_structure": "a calculated one from the Alexandria database"}, "ground_state": {"method": "r²SCAN", "program": "dft", "energy_above_hull_meV_per_atom": 52, "magnetic_order": "antiferromagnetic"}, "notes_on_the_results": {"notes": ["The plasma frequency is 4.50 eV in the ab plane and 2.08 along c, with a root mean square of 3.87. On their own k-mesh, these sums have 0.21 states per eV and atom at the Fermi level.", "The resistivity times λ is 15.5 × 10⁻¹⁶ Ω m² in the ab plane and 54.1 along c, with a harmonic mean of 20.3."]}, "run_times": {"this_property": ["r²SCAN single point with band energies, 8 runs (12 atoms, 576 k-points, spin-polarised): from 13 s (bands at 434 k-points) to 26 s (bands at 320 k-points) on 16 vCPUs, summing to 2.7 min.", "BoltzTraP2, band interpolation and Boltzmann transport, 4 runs (12 atoms, 16 bands): from 8 s (156 irreducible k-points) to 12 s (867 irreducible k-points) on 4 vCPUs (AMD EPYC), summing to 38 s.", "Together these used 45 vCPU-minutes."]}}